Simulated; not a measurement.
{"formula": "RbAuBr3", "space_group": "C2/m", "property": "lattice thermal conductivity", "of": {"temperature_K": 600}, "method": {"name": "the phonons' Boltzmann equation with three-phonon, four-phonon and isotope scattering, and wave-like tunnelling between branches, on forces from r²SCAN+rVV10", "program": "The DFT code, phono3py 4.13 and FourPhonon 1.3, with our own scripts for the force constants", "known_error": "In our tests near 300 K, some in PBEsol, crystals that were too anharmonic for this method or had imaginary modes came out at 0.3 to 4 times the measured value."}, "notes": ["An element's sites are numbered in the order in which the structure lists them.", "Wavevectors q are in the reciprocal axes of the conventional cell.", "The values leave out spin–orbit coupling."], "caution": "Some of these results are doubtful; see the notes after them.", "structure": {"cell": {"a": 12.755, "b": 7.342, "c": 8.022, "beta": 120.34}, "sites": [["Rb", "4i", 0.2346, 0, 0.7326], ["Au", "2a", 0, 0, 0], ["Au", "2d", 0, 0.5, 0.5], ["Br", "4i", 0.221, 0, 0.1534], ["Br", "8j", 0.0308, 0.2618, 0.3083]], "relaxed_in": "r²SCAN+rVV10", "starting_structure": "a calculated one from the Materials Project"}, "values": {"conductivity_W_per_m_K": null}, "ground_state": {"method": "r²SCAN+rVV10", "program": "dft", "energy_above_hull_meV_per_atom": 0, "magnetic_order": "none"}, "notes_on_the_results": {"notes": ["The conductivity isn't settled, since in displacements as large as thermal motion's at 600 K the cubic forces are 36.3% of the harmonic ones, and we trust force constants of the lattice at rest only up to 30%. The fitted force constants give no imaginary phonon.", "Its phonons' widths are on average 34.5% of their frequencies, counting none as over 100%, where we trust this perturbation theory only up to 8%. Without four-phonon scattering, whose calculated rates are unsure once they are so high, the mean width would be 16.3%. The solution itself came to 0.20 W/(m K), as a mean over directions. That and the figures below may be far off, and count as no values. In our tests, crystals that were too anharmonic mostly came out at 0.4 to 0.9 times their measured conductivities, but CuI at 4 times. The force constants were fitted to the forces in 142 randomly displaced supercells, with Born charges found by perturbation theory with r²SCAN.", "By direction, the solution came to 0.22 W/(m K) along a, 0.20 along b and 0.23 along c, and its principal values are 0.18, 0.20 and 0.24. The lowest lies 24° from the normal to b and c.", "The heat capacity is 1.27 MJ/(m³ K). In displacements as large as classical thermal motion's, the cubic forces are 36% of the harmonic ones. The strongest bonds set that figure, which says little of a loosely held atom. Over all the modes, most of which carry little heat, the phonons' widths are on average 34.5% of their frequencies, and would be 16.3% without four-phonon scattering. Four-phonon collisions make 35% of the scattering of those that carry the heat.", "Half of the heat is carried by phonons below 16 cm⁻¹, and nine tenths below 58, in a spectrum that reaches 242 and whose widest gap runs from 113 to 144. Half is carried by free paths of over 2.4 nm, in modes that hold 0.61% of the heat capacity. Half is carried by phonons that are faster than 1.2 km/s, and half by those that live longer than 1.8 ps. These medians follow whichever modes still carry the heat, so more scattering can raise them.", "By frequency, in steps of 20 cm⁻¹ from zero, the shares of the heat are 60, 23, 7, 2, 1, 1, 0 and 2%, with 5% above 160. By branch, counted from the lowest at each wavevector, the first 6 carry 24, 28, 26, 4, 1 and 1%, and the other 24 together 16%.", "These are the 8 modes with the largest shares of the heat on this mesh of 990 wavevectors, each with its number of equivalent wavevectors, its frequency, speed and lifetime, and their joint share: branch 2 at q = (0, 1/11, 1/9), ×4, 9 cm⁻¹, 1.9 km/s, 7.2 ps, 3.0%; branch 3 at q = (0, 1/11, 0), ×2, 11 cm⁻¹, 2.5 km/s, 7.5 ps, 2.6%; branch 3 at q = (1/5, 0, 0), ×2, 15 cm⁻¹, 2.5 km/s, 5.3 ps, 2.5%; branch 3 at q = (1/5, 0, −1/9), ×2, 13 cm⁻¹, 2.2 km/s, 6.3 ps, 2.5%; branch 2 at q = (0, 0, 1/9), ×2, 8 cm⁻¹, 1.5 km/s, 14 ps, 2.3%; branch 3 at q = (0, 1/11, 1/9), ×4, 16 cm⁻¹, 2.4 km/s, 3.2 ps, 2.2%; branch 3 at q = (1/5, 1/11, 0), ×4, 16 cm⁻¹, 2.3 km/s, 3.1 ps, 2.0%; branch 3 at q = (0, 0, 1/9), ×2, 10 cm⁻¹, 1.8 km/s, 7.9 ps, 1.9%. The modes nearest Γ also stand for the longer waves that the mesh misses, so their shares, and those of the lowest frequencies, depend on the mesh. The four-phonon rates are sampled at random, so the lifetime and share of a mode that is scattered mostly that way can be far off.", "It would be 20% higher without four-phonon scattering, the same with one isotope of each element, and the same by relaxation times. Tunnelling between modes gives 67% of it, or 0.14 W/(m K), which is left out of the shares of the heat above. Our own correction for the longest sound waves, which phono3py's mesh samples poorly, gives 5% of the conductivity. In grains of 100 nm, whose walls scatter every phonon, it is 0.20 W/(m K), or 100% as much. That includes 0.14 W/(m K) of tunnelling, which was calculated again with the walls' scattering added to the modes' widths. Of the heat in those grains, tunnelling aside, half is carried below 17 cm⁻¹ and nine tenths below 61, and the lowest three branches carry 76%. With tunnelling, the conductivity within such a grain is 0.21 W/(m K) along a, 0.19 along b and 0.22 along c. Tunnelling isn't calculated again for the mean values without four-phonon scattering and with one isotope of each element, but is held at 0.14 W/(m K).", "By the fitted force constants, the lowest optical mode at Γ is 31 cm⁻¹, with 98% of its kinetic energy on Br (69% on Br2 and 29% on Br1); and the lowest mode of the waves that double the cell, at q = (1, 0, 1/2), is 16 cm⁻¹, with 52% of its kinetic energy on Br (32% on Br1 and 20% on Br2), 30% on Rb and 17% on Au (17% on Au2). Under 40 cm⁻¹ the fit can be off by tens of cm⁻¹, and can hide a weak instability. A mode can be low because its atoms are heavy, so these shares needn't show which atom is held most loosely.", "At 600 K its phonons are strongly damped. Heat then also shifts their frequencies, which is left out, and can change the value by a third or more.", "A separate calculation of its harmonic spectrum, by frozen waves, found no imaginary mode at its own wavevectors.", "The remaining notes are on the crystal's structure and ground state.", "In r²SCAN+rVV10, a gap as narrow as this crystal's is often half the real one, or less."]}, "run_times": {"this_property": ["Drawing of randomly displaced supercells: 1 s on 4 vCPUs (AMD EPYC).", "r²SCAN+rVV10 single point, 146 runs: from 8 s (30 atoms, 24 k-points) to 73 s (50 atoms, 24 k-points) on 16 vCPUs, summing to 63 min.", "r²SCAN DFPT permittivity and Born charges with their ground state (10 atoms, 120 k-points, 972-point k-mesh for the density and further k-points of its own for the field's response): 6.1 min on 16 vCPUs (Intel Xeon).", "phono3py and FourPhonon, phonon Boltzmann transport with three-phonon scattering and randomly sampled four-phonon processes, after a fit of force constants to given forces (10 atoms, 990 three-phonon q-points): 4.5 min on 16 vCPUs (AMD EPYC).", "Together these used 20 vCPU-hours."]}}